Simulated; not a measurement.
{"formula": "Sr2NiP", "space_group": "R3m", "property": "optical response and colour of a metal", "method": {"name": "r²SCAN+rVV10", "program": "dft", "known_error": "In our tests on 21 metals, its reflectance near 633 nm missed the measured one by 4 percentage points in the median, but by 19 to 28 in copper, TiN and AuAl₂, and in an earlier test by 38 in VN."}, "notes": ["The spectrum is that of independent particles, without local fields or spin–orbit coupling. The free electrons' damping isn't calculated, but taken as 0.1 eV. The transitions between bands are smeared by 0.1 eV, and their lifetimes, which would smooth peaks and dips, are left out.", "A reflectance is a flat surface's at normal incidence, and the colour is that of its mirror reflection in daylight. They and ε are means over polarisations. The film is free-standing and has that mean ε, and the sunlight is AM1.5G. The sphere is far smaller than the wavelength, and a value for a range is a mean over photon energy. The dip is the lowest clear local minimum from 390 to 750 nm, and its place is only rough.", "Local fields would change ε most for light polarised perpendicular to its layers.", "The lowest plasmon is taken as the first energy at which ε₁ rises through zero with an ε₂ under 2, or under 5 if that zero is sharp. The strongest peak of energy loss can lie far higher. Over 8 eV ε₁ often grazes zero, so the plasmon can be many eV wide, and another zero could have counted. Its energy hasn't been tested against measurement."], "values": {"unscreened_plasma_energy_of_free_electrons_eV": 3.28, "least_unscreened_plasma_energy_over_polarisations_eV": 0.9, "polarisation_of_plasmon_and_onset": "across c", "lowest_plasmon_eV": 11.1, "interband_onset_eV": null, "reflectance_percent": {"450 nm": 43, "550 nm": 36, "633 nm": 44, "650 nm": 44}, "permittivity_at_633_nm": {"ε1": -1.8, "ε2": 11}, "dip_in_reflectance": {"wavelength_nm": 530, "reflectance_percent": 35}, "interband_ε2": {"0.5 eV": 23, "0.75 eV": 29, "1 eV": 11, "1.25 eV": 9.0, "1.5 eV": 6.0, "2 eV": 9.3, "3 eV": 3.8, "5 eV": 4.9}, "plasmonic_quality_−ε1/ε2_at_633_nm": 0.17, "colour_CIELAB": {"L*": 68, "a*": 8, "b*": -2, "C*": 8}, "sunlight_absorbed_by_an_opaque_piece_percent": 51, "daylight_through_a_10_nm_film_percent": 50, "width_of_hyperbolic_range_eV": 0.64, "absorption_of_a_small_sphere_in_water_um2_per_um3": {"400 to 700 nm": 36, "700 to 1350 nm": 12}, "mean_interband_ε2_from_800_to_2500_nm": 16}, "structure": {"cell": {"a": 4.027, "c": 23.928}, "sites": [["Sr", "3a", 0, 0, 0], ["Sr", "3a", 0, 0, 0.1694], ["Ni", "3a", 0, 0, 0.4179], ["P", "3a", 0, 0, 0.7515]], "relaxed_in": "r²SCAN+rVV10", "starting_structure": "a calculated one from the Alexandria database"}, "ground_state": {"method": "r²SCAN+rVV10", "program": "dft", "energy_above_hull_meV_per_atom": 64, "magnetic_order": "none"}, "notes_on_the_results": {"notes": ["The free electrons' plasma energy is 3.28 eV (4.0 across c and 0.9 along c). The plasmon is given for light polarised across c, where the crystal conducts best. That polarisation's ε₁ first rises through zero at 2.36 eV, but with an ε₂ of 5.8 that is too damped to count as a plasmon. The lowest zero that is sharp, or has little loss, is the plasmon at 11.10 eV. By axis, the lowest plasmons are: none under 8 eV (a zero at 2.36 eV is too damped) across c and 6.03 eV (a zero at 0.18 eV is too damped) along c.", "Up to 8 eV, the mean ε₂ of the transitions between bands has local peaks of 38 at 0.6 eV, 12 at 1.9 eV and 5.2 at 4.9 eV. For light polarised across c, the ε₂ of the transitions between bands is already over 1 at 0.3 eV, the lowest energy that is looked at, so no onset is given. A clear window, in which it stays under 1 just above the plasmon, is looked for only where the plasmon lies under 5 eV.", "At 633 nm, by axis, ε is −0.86 + 6.0i across c and −3.5 + 19i along c. Depending on the polarisation, it reflects 37% across c and 57% along c, a contrast of 20 points.", "Between 0.5 and 5 eV, a small sphere of it in water absorbs with its most prominent peak at 2.92 eV, where its cross-section for each volume is 61 μm² per μm³ and ε is −2.1 + 3.7i for the polarisation that absorbs most. The sphere's plasmon needs ε₁ near −3.5 and a small ε₂.", "From 0.95 eV to 1.59 eV the crystal is hyperbolic: ε₁ is negative for one polarisation and positive for another, and in both larger in size than ε₂. The loss matters least at 1.48 eV, where ε is −7.8 + 6.3i across c and 10 + 7.1i along c. Its lower end is set by the positive ε₁, and just beyond it ε is 9.4 + 9.4i along c. Its upper end is set by the negative ε₁, and just beyond it ε is −4.8 + 5.0i across c."]}, "run_times": {"this_property": ["r²SCAN+rVV10 single point with independent-particle optics (4 atoms, 578 k-points, 289-point k-mesh for the optics, 69 bands, k·p interpolation between the k-points): 46 s on 4 vCPUs (AMD EPYC)."]}}